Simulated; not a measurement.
{"formula": "BiIrSe", "space_group": "P2_13", "property": "point defect", "of": {"defect": "Sb on Se's site"}, "method": {"name": "r²SCAN supercell at one k-point, searched from several starting structures in PBEsol, corrected for its size, and set against HSE06's band edges", "program": "VASP 6.6.1, with our DFT code for the band edges and the permittivity, and pydefect 0.10.1 for the correction", "known_error": "Twenty-four acceptors' levels were 0.26 eV from measured ones on average, and mostly too deep; formation energies were 0.5 eV off for Schottky and Frenkel pairs, nearly all in halides, and a like calculation of neutral oxygen vacancies was 0.8 eV off."}, "notes": ["Charges from +1 to −1 were calculated, in a supercell of 48 atoms whose images lie 11.0 Å apart. There, at one mean-value k-point, away from Γ, VASP relaxed six defect structures with PBEsol, and then, with r²SCAN, the best at each charge that the defect held. A relaxation stops, often at its first step in the second functional, once it is predicted to gain under 4 meV more in the first or 8 meV in the second, and that gain is counted. One that runs out of steps may have up to 50 meV left. The size correction (after Kumagai and Oba) uses a static permittivity of 27.", "This method has missed carriers that trap themselves on low-spin Co in its oxides, so it may miss one on Ir here, and a level near a band edge may in truth be deeper.", "Only the nearest neighbours are listed, so longer bonds may be left out.", "The remaining notes are on the crystal's structure and ground state.", "Without spin–orbit coupling, the gap in r²SCAN of a compound of Pb, Bi or Po can be far wider than the real one, as it is in PbTe and Bi₂Te₃.", "With spin–orbit coupling a gap in r²SCAN is usually too narrow, so it needn't be nearer the real one than the gap without."], "structure": {"cell": {"a": 6.345}, "sites": [["Bi", "4a", 0.3703, 0.3703, 0.3703], ["Ir", "4a", 0.0132, 0.0132, 0.0132], ["Se", "4a", 0.6208, 0.6208, 0.6208]], "relaxed_in": "r²SCAN", "starting_structure": "a calculated one from the Materials Project"}, "values": {"host_band_gap_eV": 1.18, "stable_charges": [0, -1], "transition_levels": [{"charges": "0/-1", "above_valence_band_eV": 0.07, "below_conduction_band_eV": 1.11}], "formation_energy_with_fermi_level_at_valence_band_top_eV": {"0": 1.23, "-1": 1.3}, "formation_energy_with_fermi_level_in_mid_gap_eV": 0.71, "growth_for_these_energies": {"favours_the_defect": "most", "chemical_potentials_from_elements_at_0_K_eV": {"Sb": -0.75, "Se": -0.87}, "in_equilibrium_with": ["solid IrBi₂ from the Materials Project", "solid IrSbSe from the Materials Project"]}, "unpaired_electrons": {"0": 1, "-1": 0}}, "ground_state": {"method": "r²SCAN", "program": "our DFT code", "energy_above_hull_meV_per_atom": 0, "magnetic_order": "none"}, "notes_on_the_results": {"notes": ["Aligned by the mean electrostatic potential, HSE06's valence-band top lies 0.25 eV below r²SCAN's, and its conduction-band bottom 0.14 eV above r²SCAN's, whose gap is 0.78 eV with the supercell's settings. These values leave out spin–orbit coupling, which narrows the ground state's gap by 0.16 eV. Unless it is said below, a deep level stays put while those edges move, so its depth changes by that edge's shift.", "At a charge of 0 the hole has a wide orbital made of the band's own states, so that hole's energy is counted from the valence-band top, and moves with it from r²SCAN to HSE06.", "At a charge of −1, it has 3 Ir at 2.60 Å and 1 Bi at 2.82 Å, where Se had 3 Ir at 2.57 Å and 1 Bi at 2.75 Å. At a charge of 0, with one unpaired electron and 40% of the atoms' spin on two Bi, one Sb and three Ir, it has 3 Ir at 2.60 to 2.64 Å and 1 Bi at 2.86 Å, where Se had 3 Ir at 2.57 Å and 1 Bi at 2.75 Å."]}, "run_times": {"this_property": ["Our DFT code, HSE06 single point with band energies (12 atoms, 54 k-points, bands at 4 k-points): 85 s on 16 vCPUs (AMD EPYC).", "Our DFT code, HSE06 single point (12 atoms, 54 k-points): 32 s on 16 vCPUs (AMD EPYC).", "Our DFT code, r²SCAN single point with band energies (12 atoms, 5×5×5 k-mesh, bands at 4 k-points): 17 s on 4 vCPUs (AMD EPYC).", "Our DFT code, r²SCAN DFPT Γ-point phonons, permittivity and Born charges with their ground state (12 atoms, 5×5×5 k-mesh, further k-points of its own for the field's response): 78 s on 16 vCPUs (AMD EPYC).", "pydefect, finite-size charge corrections, 5 runs: 3 s each on 4 vCPUs (Intel Xeon), summing to 15 s.", "Its runs, timed or not, include those on the perfect crystal, and any on an element, but not those behind its hull of competing phases."]}}